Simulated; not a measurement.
{"formula": "ScGeSi", "space_group": "Cmcm", "property": "plasma frequency and Fermi velocity", "method": {"name": "r²SCAN", "program": "The DFT code and BoltzTraP2 26.3.1", "known_error": "In our tests on 28 metals, its plasma frequencies missed the measured ones by 13% in the median and were mostly too high, most of all in the magnets Fe and FeSn, at 1.7 and 2.6 times the measured."}, "notes": ["BoltzTraP2 interpolated the bands from 308 irreducible k-points. The sums over the Fermi surface are at 300 K, without spin–orbit coupling. The plasma frequency is Drude's, unscreened. All electrons are taken to have one mean free path λ, which isn't calculated. Correlations that make electrons heavier are left out."], "structure": {"cell": {"a": 3.84, "b": 14.855, "c": 3.72}, "sites": [["Sc", "4c", 0, 0.1008, 0.25], ["Ge", "4c", 0, 0.7483, 0.25], ["Si", "4c", 0, 0.4502, 0.25]], "relaxed_in": "r²SCAN", "starting_structure": "a calculated one from the Alexandria database"}, "values": {"plasma_frequency_eV": 5.64, "rms_fermi_velocity_1e5_m_per_s": 8.0, "resistivity_times_mean_free_path_1e-16_ohm_m2": 13.1, "lowest_plasma_frequency_eV": 4.38, "highest_plasma_frequency_eV": 6.68, "resistivity_times_mean_free_path_along_best_axis_1e-16_ohm_m2": 9.73, "resistivity_times_mean_free_path_along_worst_axis_1e-16_ohm_m2": 18.6}, "ground_state": {"method": "r²SCAN", "program": "dft", "energy_above_hull_meV_per_atom": 51, "magnetic_order": "none"}, "notes_on_the_results": {"notes": ["The plasma frequency is 6.68 eV along c, 5.62 along a and 4.38 along b, with a root mean square of 5.64. On their own k-mesh, these sums have 0.34 states per eV and atom at the Fermi level.", "The resistivity times λ is 9.73 × 10⁻¹⁶ Ω m² along c, 13.7 along a and 18.6 along b, with a harmonic mean of 13.1."]}, "run_times": {"this_property": ["r²SCAN single point with band energies (6 atoms, 448 k-points, bands at 132 k-points): 9 s on 4 vCPUs (AMD EPYC).", "r²SCAN single point with band energies, 2 runs (6 atoms, 448 k-points): 7 s (bands at 308 k-points) and 7 s (bands at 320 k-points) on 16 vCPUs (AMD EPYC).", "BoltzTraP2, band interpolation and Boltzmann transport, 2 runs (6 atoms, 4 bands): 9 s (132 irreducible k-points) and 9 s (308 irreducible k-points) on 4 vCPUs (AMD EPYC).", "Together these used 5.5 vCPU-minutes."]}}